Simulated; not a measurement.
{"formula": "In4Se5S", "space_group": "C2/m", "property": "Bader charges", "method": {"name": "r²SCAN+rVV10, with Bader's analysis of the density", "program": "our DFT code", "known_error": "In our tests on over 100 crystals, our DFT code's and VASP's mean charges of an element differed by 0.01 e in the median, and by about 0.3 e at most, in perchlorates, where our DFT code's match a calculation with all the electrons."}, "notes": ["Sites are numbered by element in the order of the structure's list, and are given only where an element's atoms differ by 0.05 e or more.", "A Bader charge is not an oxidation state: in a salt it's usually smaller, and in an alloy it also counts how the atoms share the space.", "Our own script averages the atoms' charges, and gives any maximum of the density on a bond between two like atoms of a non-metal or metalloid to those atoms.", "Electrons between the atoms, as in an electride, count as an atom's unless the density has a maximum there."], "caution": "The crystal's structure or ground state is in some doubt; see the notes after the results.", "values": {"mean_charges_e": {"In": 1.26, "Se": -0.78, "S": -1.11}, "charges_of_unlike_sites_e": {"Se1": -0.93, "Se2": -0.69, "Se3": -0.8}, "mean_basin_volumes_Å3": {"In": 16.7, "Se": 31.9, "S": 24.6}}, "structure": {"cell": {"a": 16.922, "b": 3.912, "c": 7.914, "beta": 106.48}, "sites": [["In", "4i", 0.1716, 0, 0.6199], ["In", "4i", 0.4952, 0, 0.2397], ["Se", "2a", 0, 0, 0], ["Se", "4i", 0.3334, 0, 0.1505], ["Se", "4i", 0.3399, 0, 0.6305], ["S", "2c", 0, 0, 0.5]], "relaxed_in": "r²SCAN+rVV10", "starting_structure": "a calculated one from the Alexandria database"}, "ground_state": {"method": "r²SCAN+rVV10", "program": "our DFT code", "energy_above_hull_meV_per_atom": 65, "magnetic_order": "none"}, "notes_on_the_results": {"notes": ["The remaining notes are on the crystal's structure and ground state.", "The ground state's bands, in r²SCAN+rVV10, touch or overlap only slightly, and that functional can close a real gap."]}, "run_times": {"this_property": ["Our DFT code, r²SCAN+rVV10 single point with Bader charges (10 atoms, 405 k-points): 17 s on 16 vCPUs (AMD EPYC)."]}}